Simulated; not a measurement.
{"formula": "Li4P4O8N4H4·4H2O", "space_group": "P-1", "property": "band gap under pressure", "method": {"name": "r²SCAN, from cells of slightly less and more volume with the shape and atoms relaxed, at 0 K", "program": "dft", "known_error": "In our tests of r²SCAN on nine mostly stiff crystals without moments, the gap's dE/d ln V was on average 1.0 eV from the measured one and its dE/dP 7 meV per GPa, though a soft crystal's error per GPa can be many times that."}, "notes": ["The remaining notes are on the crystal's structure and ground state.", "The gap in r²SCAN is typically 20 to 30% too narrow, by our tests."], "values": {"gap_slope_with_pressure_meV_per_GPa": 118, "gap_slope_with_log_volume_eV": -4.12, "least_direct_gap_slope_with_log_volume_eV": -4.31, "hydrostatic_bulk_modulus_GPa": 34.8}, "structure": {"cell": {"a": 4.86, "b": 8.482, "c": 8.788, "alpha": 101.76, "beta": 102.57, "gamma": 94.29}, "sites": [["Li", "2i", 0.1332, 0.1385, 0.501], ["Li", "2i", 0.1904, 0.4307, 0.0739], ["P", "2i", 0.3957, 0.7732, 0.0052], ["P", "2i", 0.4771, 0.9254, 0.7275], ["O", "2i", 0.1357, 0.334, 0.6641], ["O", "2i", 0.2108, 0.6174, 0.9874], ["O", "2i", 0.2469, 0.9707, 0.6056], ["O", "2i", 0.2886, 0.2317, 0.9572], ["O", "2i", 0.3334, 0.4894, 0.3058], ["O", "2i", 0.3161, 0.1795, 0.3363], ["N", "2i", 0.2979, 0.8329, 0.8335], ["N", "2i", 0.3188, 0.9112, 0.1499], ["H", "2i", 0.0268, 0.6047, 0.3354], ["H", "2i", 0.0832, 0.8253, 0.7908], ["H", "2i", 0.1076, 0.9045, 0.1467], ["H", "2i", 0.1773, 0.3035, 0.7676], ["H", "2i", 0.351, 0.384, 0.3354], ["H", "2i", 0.4744, 0.4531, 0.6682]], "relaxed_in": "r²SCAN", "starting_structure": "a calculated one from the Materials Project"}, "ground_state": {"method": "r²SCAN", "program": "dft", "energy_above_hull_meV_per_atom": 64, "band_gap_eV": 5.25, "magnetic_order": "none"}, "notes_on_the_results": {"notes": ["With 2% less and more volume (steps of 0.02 in ln V), and the shape and atoms relaxed, the pressure changes by +0.74 and −0.65 GPa, which is a bulk modulus of 34.8 GPa. Each 1% of volume changes a by 0.38%, b by 0.23% and c by 0.37%, and the angles too.", "The r²SCAN gap changes by +84 meV when squeezed and by −81 meV when stretched, so dE/d ln V is −4.12 eV and dE/dP is 118.3 meV per GPa.", "The least direct gap changes by +88 meV when squeezed and by −84 meV when stretched, so its dE/d ln V is −4.31 eV and its dE/dP is 123.8 meV per GPa."]}, "run_times": {"this_property": ["r²SCAN relaxation in a fixed cell, 11 runs (36 atoms, 128 k-points): from 30 s (4 steps) to 52 s (6 steps) on 16 vCPUs (AMD EPYC), summing to 7.4 min.", "r²SCAN single point with band energies, 3 runs (36 atoms, 36 k-points, bands at 67 k-points): 12 to 13 s each on 16 vCPUs (AMD EPYC), summing to 38 s.", "Together these used 2.1 vCPU-hours."]}}